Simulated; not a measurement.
{"formula": "CeSiI", "space_group": "P-3m1", "property": "electric field gradients and quadrupole couplings", "method": {"name": "r²SCAN+rVV10", "program": "dft", "known_error": "These runs use the DFT code's usual PAW data, as the ground state did."}, "notes": ["The gradients are for atoms at rest. Vzz is the tensor's principal value of largest size. A coupling is the size of eQVzz/h, for the isotope's tabulated quadrupole moment Q (Stone, IAEA, INDC(NDS)-0833, 2021).", "Spin–orbit coupling is left out, which can move the gradients at and beside Ce and I. In our tests it moved some heavy elements' by next to nothing, and Bi's in Bi₂Se₃ by over half.", "The gradients are those of the magnetic state, whose order, uneven filling of the orbitals or slight distortion can give a site a gradient or an asymmetry that the structure's symmetry forbids. Where it makes a site's atoms differ, the largest is given. An NQR line leaves out the hyperfine field of that order, which would split it.", "The remaining notes are on the crystal's structure and ground state.", "r²SCAN leaves the 4f electron of trivalent Ce at the Fermi level, which can make an insulator a metal. A partly filled 4f shell has several states in r²SCAN, and a calculation can end in one that is up to 0.1 eV per atom above the lowest.", "Without a U, r²SCAN+rVV10 can turn an insulating oxide or halide with moments into a metal.", "r²SCAN+rVV10 can give a metal moments that are too large, or that the real one lacks, and can choose the wrong order."], "caution": "Some of these results are doubtful; see the notes after them.", "structure": {"cell": {"a": 4.156, "c": 11.76}, "sites": [["Ce", "2c", 0, 0, 0.1706], ["Si", "2d", "1/3", "2/3", 0.006], ["I", "2d", "1/3", "2/3", 0.6456]], "relaxed_in": "r²SCAN+rVV10", "starting_structure": "a calculated one from the Materials Project"}, "values": {"sites": {"Ce": {"Vzz_1e21_V_per_m2": null}, "Si": {"Vzz_1e21_V_per_m2": -3.81, "asymmetry": 0.05}, "I": {"Vzz_1e21_V_per_m2": 4.31, "asymmetry": 0.12, "Vzz_axis": "along c", "isotope": "127I", "quadrupole_coupling_size_MHz": 71.8, "highest_NQR_line_MHz": 21.5}}}, "ground_state": {"method": "r²SCAN+rVV10", "program": "dft", "energy_above_hull_meV_per_atom": 0, "magnetic_order": "antiferromagnetic", "kind_of_order_is_decided_in_this_method": false}, "notes_on_the_results": {"notes": ["In 10²¹ V/m², Vzz comes out as −5.15 (asymmetry 0.33) at Ce. That isn't given as a value, since the f shell may be partly filled, and this calculation can't be relied on for which of its orbitals are filled.", "At Si, a coarser mesh of k-points may change the gradient by up to a quarter, or by 0.04 × 10²¹ V/m² where it is small.", "The remaining notes are on the crystal's structure and ground state.", "The magnetic order is undecided, since the states that were compared may fill their orbitals differently."]}, "run_times": {"this_property": ["r²SCAN+rVV10 single point with electric field gradients, 3 runs (12 atoms, 528 k-points, spin-polarised): 5.4 to 7.6 min each on 16 vCPUs (Intel Xeon), summing to 19 min.", "r²SCAN+rVV10 search for the lowest filling of the orbitals with electric field gradients (12 atoms, 528 k-points, spin-polarised): 13 min on 16 vCPUs (Intel Xeon).", "r²SCAN+rVV10 single point with electric field gradients on a coarser k-mesh as a check, 3 runs (12 atoms, 240 k-points, spin-polarised): 1.8 to 3.7 min each on 16 vCPUs (Intel Xeon), summing to 7.4 min.", "r²SCAN+rVV10 search for the lowest filling of the orbitals with electric field gradients on a coarser k-mesh as a check (12 atoms, 240 k-points, spin-polarised): 7.5 min on 16 vCPUs (Intel Xeon).", "Together these used 13 vCPU-hours."]}}